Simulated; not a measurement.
{"formula": "NaCdInCl6", "space_group": "P-31c", "property": "band gap", "method": {"name": "HSE06, without phonons or spin–orbit coupling, but for the values that name the coupling", "program": "dft"}, "notes": ["HSE06's band edges were sought on its k-mesh, at points where the ground state's bands lie at or near their edges, and where its own levels pointed to a narrower gap. So a place that symmetry doesn't fix is usually taken from those bands, and is only rough.", "Coordinates of k are in the reciprocal axes of the conventional cell."], "structure": {"cell": {"a": 6.572, "c": 12.047}, "sites": [["Na", "2b", 0, 0, 0], ["Cd", "2c", "1/3", "2/3", 0.25], ["In", "2d", "2/3", "1/3", 0.25], ["Cl", "12i", 0.0113, 0.359, 0.6296]], "relaxed_in": "r²SCAN+rVV10", "starting_structure": "a calculated one from the Alexandria database"}, "values": {"band_gap_eV": 4.91, "gap_type": "indirect", "valence_top_at": "near k = (0.36, −0.18, 0.39)", "conduction_bottom_at": "Γ", "least_direct_gap_eV": 4.94, "least_direct_gap_at": "Γ", "band_gap_with_spin_orbit_eV": 4.91}, "ground_state": {"method": "r²SCAN+rVV10", "program": "dft", "energy_above_hull_meV_per_atom": 0, "band_gap_eV": 4.1, "magnetic_order": "none"}, "notes_on_the_results": {"notes": ["Spin–orbit coupling doesn't change the gap in r²SCAN on this structure, and so is taken not to change HSE06's."], "on_the_method": {"known_error": "In our tests on ten ionic halides to which it gave 4 to 6 eV, HSE06 was 1.1 to 2.6 eV narrower than the measured band gap."}}, "run_times": {"this_property": ["HSE06 single point with band energies (18 atoms, 18 k-points, bands at 3 k-points): 53 s on 16 vCPUs (Intel Xeon).", "r²SCAN single point, 2 runs (18 atoms): 10 s (32 k-points) and 18 s (108 k-points) on 4 vCPUs (Intel Xeon).", "r²SCAN single point with band energies (18 atoms, 32 k-points, bands at 31 k-points): 6 s on 16 vCPUs (AMD EPYC).", "r²SCAN single point with band energies, 2 runs (18 atoms, 32 k-points): 20 s (bands at 14 k-points) and 21 s (bands at 11 k-points) on 4 vCPUs (Intel Xeon).", "r²SCAN+SOC single point with band energies (18 atoms, 32 k-points, with a search for the band edges over many further k-points): 11 s on 16 vCPUs (AMD EPYC).", "Together these used 23 vCPU-minutes.", "Of these, the runs added for a study of the band edges with spin–orbit coupling (methods run: r²SCAN, r²SCAN+SOC) used 9.1 vCPU-minutes.", "A calculation may also rest on runs that weren't added for it."]}}